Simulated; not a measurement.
{"formula": "Ba3ThSe7", "space_group": "Imm2", "property": "relaxed structure and ground state", "method": {"name": "B3LYP", "program": "dft", "in_general": "The crystal is relaxed with density functional theory in a plane-wave PAW code, using B3LYP, a hybrid functional that was fitted to molecules, with a fifth of exact exchange, with spin. DFT starts from a learned potential's guess (PET-MAD or PET-OMat) where that lies near the starting structure, and from the starting structure too where the guess goes far. A few collinear magnetic orders are tried wherever a moment survives, and the relaxation keeps the starting symmetry unless such an order lowers it. All this is at 0 K, for perfectly ordered crystals, without zero-point energy, spin–orbit coupling, a Hubbard U or long-range dispersion forces. Here r²SCAN relaxes each crystal first and searches its magnetic orders. B3LYP then relaxes it again on a coarser k-mesh, and its energy is corrected to the usual mesh by the change that r²SCAN shows between the two. In HSE06, where we tested it, that leaves an error of about 2 meV per atom in an insulator, and up to 20 in a metal. Where both functionals give a crystal no moments and a gap of over 0.15 eV, and r²SCAN shows that the coarser mesh displaces its structure, that is corrected in the same way."}, "notes": ["Thorium has no stable isotope, so this crystal is radioactive."], "values": {"volume_Å3_per_atom": 33.75, "density_g_per_cm3": 5.35, "formation_energy_eV_per_atom": -1.899, "band_gap_eV": 2.25, "least_direct_gap_eV": 2.26, "magnetic_order": "none"}, "structure": {"cell": {"a": 5.942, "b": 12.778, "c": 9.781}, "sites": [["Ba", "2a", 0, 0, 0], ["Ba", "4d", 0, 0.261, 0.2933], ["Th", "2b", 0, 0.5, 0.9084], ["Se", "2a", 0, 0, 0.3458], ["Se", "4c", 0.2983, 0, 0.6988], ["Se", "4d", 0, 0.269, 0.95], ["Se", "4d", 0, 0.4064, 0.6137]], "relaxed_in": "B3LYP", "starting_structure": "a calculated one from the Materials Project", "before_relaxation": {"space_group": "Imm2", "cell": {"a": 5.867, "b": 12.618, "c": 9.625}, "sites": [["Ba", "2a", 0, 0, 0], ["Ba", "4d", 0, 0.2606, 0.2925], ["Th", "2b", 0, 0.5, 0.9085], ["Se", "2a", 0, 0, 0.35], ["Se", "4c", 0.2969, 0, 0.6985], ["Se", "4d", 0, 0.268, 0.9487], ["Se", "4d", 0, 0.4057, 0.614]]}}, "notes_on_the_results": {"notes": ["Relaxed Ba₃ThSe₇: space group Imm2, 11 atoms in the primitive cell, 33.75 Å³ per atom, 5.35 g/cm³", "Neighbours: Ba1 has 9 Se at 3.38 to 3.47 Å. Ba2 has 9 Se at 3.36 to 4.06 Å. Th has 8 Se at 2.98 to 3.12 Å. Se1 has 2 Th at 3.03 Å (157° apart) and 3 Ba (2 at 3.37 and 1 at 3.38 Å). Se2 has 1 Se at 2.40 Å, 1 Th at 3.08 Å and 3 Ba (2 at 3.41 and 1 at 3.44 Å). Se3 has 1 Th at 2.98 Å and 4 Ba (3 at 3.36 and 1 at 3.47 Å). Se4 has 1 Se at 2.39 Å, 1 Th at 3.12 Å and 5 Ba (2 at 3.39, 1 at 3.64 and 2 at 4.06 Å).", "Formation energy: −1.899 eV per atom, from bcc Ba (space group Im-3m), fcc Th (space group Fm-3m) and trigonal Se (space group P3_121).", "Magnetism: no moments.", "r²SCAN had relaxed the crystal to 32.15 Å³ per atom.", "Band gap (B3LYP): 2.25 eV, indirect, from a point near k = (0.52, 0, 0) to the zone-boundary point k = (0.5, 0.5, 0). At their nearest, the two edges' k-points lie 0.25 Å⁻¹ apart. The least direct gap is 2.26 eV, at a point near k = (0.5, 0, 0). On this structure r²SCAN's gap is 1.29 eV, and its least direct gap is 1.30 eV. Here k is in the reciprocal axes of the conventional cell."]}, "run_times": {"this_calculation": ["r²SCAN single point, 4 runs (11 atoms): from 8 s (24 k-points) to 24 s (192 k-points) on 4 vCPUs (AMD EPYC), summing to 68 s.", "r²SCAN relaxation (11 atoms, 32 k-points, 6 steps): 17 s on 4 vCPUs (AMD EPYC).", "B3LYP relaxation (11 atoms, 24 k-points, 6 steps): 63 s on 16 vCPUs (AMD EPYC).", "r²SCAN single point with band energies (11 atoms, 32 k-points, bands at 55 k-points): 9 s on 16 vCPUs (AMD EPYC).", "r²SCAN single point with band energies (11 atoms, 32 k-points, bands at 22 k-points): 14 s on 4 vCPUs (AMD EPYC).", "B3LYP single point with band energies (11 atoms, 45 k-points, bands at 4 k-points): 3.0 min on 16 vCPUs (Intel Xeon).", "Together these used 74 vCPU-minutes."]}}